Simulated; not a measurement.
{"step": "Al(CH3)F* → AlF* + CH3*", "face": "γ-TiAl(110)", "about": "Part of a network of reactions for the thermal atomic layer deposition of TiAl on itself. The slab was cut from the crystal at rev-vdW-DF2's lattice (a = 2.808, c = 4.064 Å), and is 8.4 Å thick, with its lowest 57% of atoms held and Al outermost. Its indices are those of the usual four-atom cell, whose a is √2 times that one. In rev-vdW-DF2 it had the lowest surface energy, by only 1 to 3%, of 8 endings of 5 low-index faces that aren't polar, each in its smallest cell, at chemical potentials midway between those of the film's equilibria with its two neighbouring solids. In rev-vdW-DF2's tests of this slab with Cl, CO and an adatom, a finer k-mesh than the energies' moved an energy of adsorption by up to 0.02 eV (1.3%), a wider cell (where the site was the same) by 0.02 eV (1.4%), and more held layers by 0.09 eV (6.0%), where the percentages are of those energies' mean size. The film is taken to be this form of the crystal, though it may grow in another, or be amorphous. The clean slab has no moment in rev-vdW-DF2, but r²SCAN+rVV10 has a magnetic state that is 5 meV an atom lower, which isn't used.", "method": "Plane-wave PAW DFT in our DFT code. rev-vdW-DF2 made the structures and vibrations, from starts that learned potentials proposed, and r²SCAN+rVV10, optB88-vdW and RPBE are single points on those structures. optB88-vdW is close kin to rev-vdW-DF2, so their agreement shows little, and RPBE has no dispersion, so it binds large fragments too weakly. A star marks what is adsorbed. Each fragment is alone in its cell on a clean face, where a film that grows is crowded and rough. Energies are electronic, with no zero-point energy unless they say so. The slab is Al48Ti36, with its lowest 48 atoms held, in a cell of 1.37 nm² by 25 Å, with a dipole correction. Its k-mesh is 2×2 shifted for structures and 3×3 for energies, which are extrapolated from a Gaussian smearing of 0.2 eV. Each energy had a search for lower electronic states. rev-vdW-DF2's also tested for a magnet, and the other methods have spin only where it found one. Wavenumbers are with the slab held still, so by the reduced mass the stretch of a bond to one of its atoms is too low, by up to about half where that atom is much the lighter. Reactants and products are each at their lowest found, and apart, from runs that aren't among those timed here. Atoms count as bonded within 1.22 times the sum of their covalent radii plus 0.1 Å, and hollows of different stacking aren't told apart.", "search": "The learned potential PET-MAD began 18 scans and 40 guesses with the bonds half made, and refined the lowest, which it also tried at 24 other places. Another learned potential climbed from 32 copies of the lowest tops. DFT tried 2 of the lowest paths, and a lower one may exist. Moves between sites and conformers are taken to be faster than the step. One calculator jumped between all these structures, which is the likely cause of any warning on its trajectory's energy.", "known_errors": ["Against 15 barriers of small molecules on Ru, Rh, Ir and NiAl, derived from measurements (three are those of functionals that match molecular beams, one of them RPBE), the mean absolute error was 0.41 eV (46% of the mean size) in rev-vdW-DF2, 0.50 (55%) in r²SCAN+rVV10, 0.35 (39%) in optB88-vdW and 0.16 (18%) in RPBE. On average rev-vdW-DF2 put the 7 from the gas 0.56 eV (77%) too low, the 5 splittings on the surface 0.29 eV (31%) too low and the 3 recombinations 0.28 eV (22%) too high. In rev-vdW-DF2, 29 differences between them of over 0.2 eV (0.87 on average) were 58% off, and 86% had the right sign. So rev-vdW-DF2 missed our pass mark (0.2 eV and 25%, with differences under 50% off and 85% right in sign). RPBE met it. Trends between faces are barely tested. No measured case had a halogen, a precursor or a large ligand, or was on Mo or a silicide.", "In all 26 whole reactions that were checked against tabulated enthalpies (of metal halides, carbonyls and RuO₄), all four methods put the way from the gaseous precursor to the film too far uphill, by a mean 1.6 to 1.9 eV a molecule (47% to 57% of the mean size). Their spread doesn't show this error, and how it's shared among the steps is unknown.", "A random 162 steps were searched again on PET-MAD alone, about three times as hard and from another seed. In rev-vdW-DF2 its top was over 0.1 eV lower (about 14% of a typical barrier) in 24, and that much higher in 11. Only 10 of the lower ones were converged saddles that lead to the products, and those were at most 0.5 eV lower.", "As a test of the program alone, VASP made r²SCAN+rVV10 single points on the same structures for 1099 steps of smaller fragments without spin. Its barriers differed from our DFT code's by a mean 0.004 eV (0.6% of their mean size), and by at most 0.03."], "outcome": "On the lowest proposed path DFT couldn't converge this step's saddle, so the barrier is only an estimate, which may be too high or too low. The top is no stationary point: DFT relaxed it with its reacting coordinates held where PET-MAD's path was highest, and with springs on any other bond within the adsorbate that was about to part. ", "reaction_energy_eV": {"rev-vdW-DF2": 0.59, "r²SCAN+rVV10": 0.68, "optB88-vdW": 0.58, "RPBE": 0.51, "range": "0.17 eV, 29% of their mean size (0.10 eV without RPBE)", "signs": "agree"}, "in_rev-vdW-DF2": {"apart": {"Al(CH3)F*": "Al to 4 Al and 1 Ti; F to 1 Al", "AlF*": "Al to 4 Al and 1 Ti", "CH3*": "C to 1 Al"}, "at_the_top": {"bonds_to_the_slab_Å": {"Al1–Ti(s)": [2.53], "Al1–Al(s)": [2.81, 2.81, 2.87, 2.89], "C2–Al(s)": [2.02]}, "own_bonds_Å": {"C2–H3": 1.1, "C2–H4": 1.1, "C2–H5": 1.1, "Al1–F6": 1.67}, "bader_charge_e": -0.99, "bader_charges_e": {"Al1": 0.62, "C2": -0.72, "H3": 0.0, "H4": -0.0, "H5": -0.01, "F6": -0.88}, "work_function_eV": {"clean": 4.29, "with_it": 4.7}, "d_band_centre_of_the_bonded_atoms_when_clean_eV": 1.13, "largest_move_of_a_slab_atom_Å": 0.43, "wavenumbers_cm-1": "56 80 93 112 124 159 191 213 448 602 620 794 1164 1387 1395 2912 2985 3003", "structure_Å": "Al1 0.00 0.00 1.22; C2 2.36 -1.57 2.37; H3 1.47 -1.96 2.88; H4 2.61 -0.60 2.81; H5 3.19 -2.26 2.60; F6 -0.21 0.21 2.86; Ti(s) 0.07 -0.13 -1.31; Al(s) -2.13 -1.52 -0.01; Al(s) 2.26 -1.54 0.35; Al(s) -2.19 1.26 -0.03; Al(s) 2.14 1.31 -0.05"}}, "notes": ["In rev-vdW-DF2, r²SCAN+rVV10, optB88-vdW the top lies below the reactants or the products, so the barrier is only the rise to the higher of those."], "run_times": ["a search for a fragment's poses with the learned potential PET-MAD (90 atoms): 700 s on 16 vCPUs (Intel Xeon).", "a search for a step's saddles with the learned potential PET-MAD (90 atoms): 2,437 s on 16 vCPUs (Intel Xeon).", "rev-vdW-DF2 search for a saddle and its ends in our DFT code, with the learned potential PET-MAD choosing the steps (90 atoms): 2,005 s on 16 vCPUs (AMD EPYC).", "rev-vdW-DF2 relaxation of a slab in our DFT code (84 atoms): 24 s on 16 vCPUs (AMD EPYC).", "rev-vdW-DF2 single point on a slab in our DFT code, with a search for lower electronic states, 3 runs (84 to 90 atoms): 22 to 303 s each on 16 vCPUs (AMD EPYC).", "r²SCAN+rVV10 single point on a slab in our DFT code, with a search for lower electronic states, 2 runs (84 to 90 atoms): 85 to 326 s each on 16 vCPUs (AMD EPYC, Intel Xeon).", "optB88-vdW single point on a slab in our DFT code, with a search for lower electronic states, 2 runs (84 to 90 atoms): 35 to 72 s each on 16 vCPUs (AMD EPYC, Intel Xeon).", "RPBE single point on a slab in our DFT code, with a search for lower electronic states, 2 runs (84 to 90 atoms): 26 to 48 s each on 16 vCPUs (AMD EPYC).", "searches for saddles and their ends with a learned potential, and not DFT (90 atoms): 14 s on one shared H100.", "rev-vdW-DF2 force constants of an adsorbate by finite differences in our DFT code (90 atoms): 1,501 s on 16 vCPUs (Intel Xeon)."]}